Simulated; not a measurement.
{"formula": "Sr2FeWO6", "space_group": "P-1", "property": "magnetic ordering temperature, exchange couplings and magnons", "method": {"name": "r²SCAN+U (U = 2.5 eV on Fe and 3 eV on W) fit to collinear orders' energies, with a classical Monte Carlo", "program": "The DFT code and UppASD 6.0.2", "known_error": "On oxides and fluorides with a U it was mostly too low, and came within a quarter of the measured ordering temperature for 7 of 9 in our first test but only 1 of 11 in a second, where it gave 0.1 to 2 times the measured one, and it was far too high for a ferromagnetic iodide."}, "notes": ["The couplings are from the energies of collinear orders, with the relaxed crystal held. 19 runs were made, in cells of up to 40 atoms. The k-meshes have 16 to 32 points.", "The magnons are from linear spin-wave theory without anisotropy.", "The Curie–Weiss temperature is much rougher than an ordering temperature, and can have the wrong sign where couplings compete.", "A coupling's neighbours are the number of such pairs that an atom of its first site has, on average.", "With the same couplings, quantum spins S would have mean-field and Curie–Weiss temperatures (S + 1)/S times as large as these classical ones.", "With a U the couplings and magnons may still be too strong. Classical spins order too low, which can hide that in the temperature.", "An element's sites are numbered as they come in the structure.", "The values leave out spin–orbit coupling.", "The remaining notes are on the crystal's structure and ground state.", "In our tests on oxides, the gap in r²SCAN with a U missed measured ones by 0.5 eV on average, and was about as often too wide as too narrow.", "r²SCAN+U can choose the wrong magnetic order, or give one to a crystal that really has none."], "caution": "The crystal's structure or ground state is in some doubt; see the notes after the results.", "values": {"neel_temperature_K": 35, "mean_field_temperature_K": 48, "curie_weiss_temperature_K": -35, "model_keeps_the_order": true, "magnon_bandwidth_meV": 9.1, "fastest_magnon_speed_km_per_s": 5.3, "slowest_magnon_speed_km_per_s": 1.5, "mean_spins_with_what_they_induce_μB": {"Fe1": 4.0, "Fe2": 4.0}, "chief_couplings": [{"pair": "Fe1–Fe1", "distance_Å": 5.58, "neighbours": 2, "spins": "parallel", "J_meV": -1.2}, {"pair": "Fe1–Fe1", "distance_Å": 5.66, "neighbours": 2, "spins": "opposed", "J_meV": -0.57}, {"pair": "Fe1–Fe1", "distance_Å": 5.69, "neighbours": 2, "spins": "opposed", "J_meV": -0.34}, {"pair": "Fe2–Fe2", "distance_Å": 5.58, "neighbours": 2, "spins": "parallel", "J_meV": -0.86}, {"pair": "Fe2–Fe2", "distance_Å": 5.66, "neighbours": 2, "spins": "opposed", "J_meV": -0.61}, {"pair": "Fe2–Fe2", "distance_Å": 5.69, "neighbours": 2, "spins": "opposed", "J_meV": -0.81}, {"pair": "Fe1–Fe2", "distance_Å": 5.59, "neighbours": 2, "spins": "opposed", "J_meV": -1.05}, {"pair": "Fe1–Fe2", "distance_Å": 5.64, "neighbours": 2, "spins": "parallel", "J_meV": 0.97}, {"pair": "Fe1–Fe2", "distance_Å": 5.66, "neighbours": 2, "spins": "parallel", "J_meV": 0.9}, {"pair": "Fe1–Fe2", "distance_Å": 7.89, "neighbours": 2, "spins": "opposed", "J_meV": -3.16}]}, "measured": ["Measured on Sr2FeWO6 (double perovskite, P21/c): Néel temperature 39 K."], "structure": {"cell": {"a": 5.578, "b": 5.693, "c": 9.709, "alpha": 89.21, "beta": 73.24, "gamma": 60.29}, "sites": [["Sr", "2i", 0.2516, 0.3795, 0.1265], ["Sr", "2i", 0.2516, 0.8745, 0.6219], ["Fe", "1a", 0, 0, 0], ["Fe", "1g", 0, 0.5, 0.5], ["W", "2i", 0.495, 0.2479, 0.7515], ["O", "2i", 0.211, 0.1439, 0.8463], ["O", "2i", 0.2294, 0.6526, 0.3475], ["O", "2i", 0.2659, 0.5912, 0.8802], ["O", "2i", 0.287, 0.0929, 0.3793], ["O", "2i", 0.2732, 0.4173, 0.6194], ["O", "2i", 0.299, 0.9139, 0.1165]], "relaxed_in": "r²SCAN+U (U = 2.5 eV on Fe and 3 eV on W)", "starting_structure": "a calculated one from the Materials Project"}, "ground_state": {"method": "r²SCAN+U", "program": "dft", "energy_above_hull_meV_per_atom": 0, "magnetic_order": "antiferromagnetic"}, "notes_on_the_results": {"notes": ["They are fitted to E = −Σ J e·e over pairs of unit vectors, so a positive J favours parallel spins. There are 10 couplings, out to 7.9 Å, which take in those of longer bonds. The fit misses the energies by 0.05 meV per spin, where those energies span 12 meV per spin.", "All of one atom's couplings add up to: Fe1 +11.6, Fe2 +13.3 meV. In such a sum each counts as positive where it favours this order. In the model, parallel spins lie 11 meV per spin above this order, with the structure held.", "In the model this order is stable against every small turn, so no spiral, canting or other order lies lower.", "The remaining notes are on the crystal's structure and ground state.", "The lowest calculated mixture of competing phases rests on the fitted energy of Fe, with which that metal's compounds are usually off by 0.1 eV for each of its atoms, and seldom by over 0.3. Alloys and other metal-rich compounds of Fe are left out in r²SCAN+U, and one of them might lower the mixture."]}, "run_times": {"this_property": ["r²SCAN+U single point, 19 runs (spin-polarised): from 14 s (20 atoms, 32 k-points) to 31 s (40 atoms, 16 k-points) on 16 vCPUs (AMD EPYC), summing to 7.7 min.", "UppASD, classical Heisenberg Monte Carlo temperature scan with the model's ground state and spin waves (4 spins and 28 couplings per cell, supercells of some thousands of spins): 17 s on 16 vCPUs (Intel Xeon).", "Together these used 2.1 vCPU-hours."]}}